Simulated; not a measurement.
{"formula": "LuH2", "space_group": "Fm-3m", "property": "sound speeds, the Debye temperature, and rough estimates of the thermal conductivity", "method": {"name": "Christoffel's equation for sound, starting from the crystal as relaxed in vdW-DF2", "program": "VASP 6.6.1", "run_in": "vdW-DF2", "by_quantity": ["Debye temperature, longitudinal speed of sound, transverse speed of sound: vdW-DF2, from the elastic constants"], "in_general": "The elastic constants, from strained cells in the ground state's own method, give the speeds and the Debye temperature. Cahill's model gives the conductivity of a glass, and Slack's formula a rough one for the crystal, with no scattering calculated and the anharmonicity guessed from Poisson's ratio. In our test on 51 measured crystals, with r²SCAN's elastic constants, Slack's was typically off by a factor of 2.6, either way. The ground state's own program gives the stresses. Our own scripts fit the elastic constants to them, and apply the published formulas."}, "values": {"longitudinal_sound_speed_of_a_polycrystal_in_km/s": 4.25, "shear_sound_speed_of_a_polycrystal_in_km/s": 2.53, "Debye_mean_of_the_sound_speeds_in_km/s": 2.78, "highest_sound_speed_in_any_direction_in_km/s": 4.49, "lowest_sound_speed_in_any_direction_in_km/s": 2.15, "acoustic_impedance_of_a_polycrystal_in_MRayl": 37.5, "Debye_temperature_from_the_elastic_constants_in_K": 371, "least_lattice_thermal_conductivity_at_300_K_by_Cahill's_model_in_W/(m_K)": 0.95, "lattice_thermal_conductivity_at_300_K_by_Slack's_formula_in_W/(m_K)": null}, "structure": {"cell": {"a": 5.111}, "sites": [["Lu", "4a", 0, 0, 0], ["H", "8c", 0.25, 0.25, 0.25]], "relaxed_in": "vdW-DF2", "starting_structure": "a measured one from the Crystallography Open Database"}, "notes_on_the_results": {"notes": ["Sound, from the elastic constants by VASP's vdW-DF2: in a polycrystal 4.25 km/s lengthwise and 2.53 in shear, from a bulk modulus of 84.2 GPa, a shear modulus of 56.4 GPa and a density of 8.81 g/cm³. Its acoustic impedance is 37.5 MRayl.", "The three waves' speeds in km/s are 3.96, 2.82 and 2.82 along a. Over all directions they range from 2.15 to 4.49.", "Debye temperature: 371 K, from a mean speed of 2.78 km/s, which is over the single crystal's directions and weights the slowest waves most.", "Cahill's model gives 0.95 W/(m K) at 300 K for the conductivity that its lattice would have as a glass, which is roughly the least that it could have.", "In vdW-DF2 it is a metal, whose electrons carry and scatter heat, so Slack's estimate is left out."]}, "run_times": {"this_calculation": ["The learned potential PET-OMat, finite-difference Hessian to precondition DFT's relaxation, 2 runs (3 atoms): 7 s each on 4 vCPUs (Intel Xeon).", "VASP, vdW-DF2 relaxation in a fixed cell for the elastic constants, 2 runs (3 atoms, 20×20×20 k-mesh, 3 steps): 2.3 to 3.0 min each on 16 vCPUs (AMD EPYC).", "Together these used 86 vCPU-minutes."]}}